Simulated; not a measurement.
{"formula": "Zr3NiPtAuAl3", "space_group": "P-6", "property": "Bader charges", "method": {"name": "r²SCAN, with Bader's analysis of the density", "program": "our DFT code", "known_error": "In our tests on over 100 crystals, our DFT code's and VASP's mean charges of an element differed by 0.01 e in the median, and by about 0.3 e at most, in perchlorates, where our DFT code's match a calculation with all the electrons."}, "notes": ["A Bader charge is not an oxidation state: in a salt it's usually smaller, and in an alloy it also counts how the atoms share the space.", "Our own script averages the atoms' charges, and gives any maximum of the density on a bond between two like atoms of a non-metal or metalloid to those atoms.", "Electrons between the atoms, as in an electride, count as an atom's unless the density has a maximum there.", "The values leave out spin–orbit coupling."], "values": {"mean_charges_e": {"Zr": 1.66, "Ni": -3.0, "Pt": -3.14, "Au": -2.7, "Al": 1.29}, "mean_basin_volumes_Å3": {"Zr": 14.2, "Ni": 25.3, "Pt": 29.9, "Au": 29.4, "Al": 9.8}}, "structure": {"cell": {"a": 6.766, "c": 3.948}, "sites": [["Zr", "3j", 0.0081, 0.4065, 0], ["Ni", "1a", 0, 0, 0], ["Pt", "1d", "1/3", "2/3", 0.5], ["Au", "1f", "2/3", "1/3", 0.5], ["Al", "3k", 0.2361, 0.2383, 0.5]], "relaxed_in": "r²SCAN", "starting_structure": "a calculated one from the Open Quantum Materials Database"}, "ground_state": {"method": "r²SCAN", "program": "our DFT code", "energy_above_hull_meV_per_atom": 6, "magnetic_order": "none"}, "run_times": {"this_property": ["Our DFT code, r²SCAN single point with Bader charges (9 atoms, 832 k-points): 43 s on 4 vCPUs (AMD EPYC)."]}}